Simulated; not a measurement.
{"formula": "Y(OH)2Br", "space_group": "P2_1/m", "property": "relaxed structure and formation energy", "method": {"name": "r²SCAN+rVV10", "program": "dft", "known_error": "On layered crystals in our tests, it missed measured formation enthalpies by 0.08 eV per atom and volumes by 1.9% on average. Its competing phases and elements may have used any of our builds. Put on one zero, their energies agreed within 0.13 meV per atom in nine of ten, but about one magnetic run in fifty ended in another state."}, "notes": ["The hull is built from a list of measured and predicted phases of these elements, in the same method. Most of those were relaxed by a learned potential and then loosely by DFT, which in a few left the potential's cell as it was.", "In our tests the cohesive energies of 22 transition metals missed by 0.4 eV per atom on average, and a compound carries its elements' errors in proportion.", "The formation energy leaves out zero-point energy, which matters with so much hydrogen.", "A label such as O1 counts that element's sites, in the structure's order.", "The gap in r²SCAN+rVV10 is typically 20 to 30% too narrow, by our tests."], "caution": "Some of these results are doubtful; see the notes after them.", "values": {"formation_energy_eV_per_atom": -2.23, "energy_above_hull_meV_per_atom": 0, "cohesive_energy_eV_per_atom": 4.93, "band_gap_eV": 4.33, "gap_is_direct": true, "least_direct_gap_eV": 4.33, "density_g_per_cm3": 4.49, "volume_Å3_per_atom": 12.51, "magnetic_order": "none", "dimensions_of_bonding": 2, "is_polar": false, "nearest_neighbours_Å": {"O–H": 0.97, "Y–O": 2.32, "H–Br": 2.59}, "neighbours": {"Y": "6 O at 2.32 to 2.41 Å and 2 Br at 3.00 Å [1 more Br at 3.69 Å]", "O1": "1 H at 0.97 Å and 3 Y (1 at 2.32 and 2 at 2.41 Å)", "O2": "1 H at 0.97 Å and 3 Y (2 at 2.34 and 1 at 2.39 Å)", "H1": "1 O at 0.97 Å, facing 2 Br at 2.59 Å (O–H···Br 133°)", "H2": "1 O at 0.97 Å, facing 1 Br at 2.68 Å (O–H···Br 172°)", "Br": "2 H at 2.59 Å (bonded to other atoms) and 2 Y at 3.00 Å (Y–Br–Y 76°)"}, "shortest_distances_of_other_pairs_Å": {"Y–Y": 3.68}, "lowest_mixture_of_other_formulas": [{"formula": "YBr3·6H2O", "space_group": "P2/c", "share_of_atoms": 0.407, "formation_energy_eV_per_atom": -1.326, "structure_is_by_analogy": true}, {"formula": "YOBr", "space_group": "P4/nmm", "share_of_atoms": 0.333, "formation_energy_eV_per_atom": -3.268, "structure_is_from": "the Materials Project"}, {"formula": "Y(OH)3", "space_group": "P6_3/m", "share_of_atoms": 0.259, "formation_energy_eV_per_atom": -2.151, "structure_is_from": "the Materials Project"}], "energy_above_that_mixture_meV_per_atom": -43}, "structure": {"cell": {"a": 6.21, "b": 3.68, "c": 6.877, "beta": 107.24}, "sites": [["Y", "2e", 0.2132, 0.25, 0.3936], ["O", "2e", 0.0488, 0.25, 0.6553], ["O", "2e", 0.6052, 0.25, 0.4171], ["H", "2e", 0.1461, 0.25, 0.7946], ["H", "2e", 0.6202, 0.25, 0.2808], ["Br", "2e", 0.7261, 0.25, 0.9304]], "relaxed_in": "r²SCAN+rVV10", "before_relaxation": {"source": "a calculated one, made by putting other elements into a structure from the Materials Project or the Crystallography Open Database and relaxing it with the learned potential PET-OMat", "space_group": "P2_1/m", "cell": {"a": 6.362, "b": 3.667, "c": 6.917, "beta": 103.87}, "sites": [["Y", "2e", 0.2226, 0.25, 0.4002], ["O", "2e", 0.037, 0.25, 0.6524], ["O", "2e", 0.6061, 0.25, 0.4122], ["H", "2e", 0.119, 0.25, 0.7919], ["H", "2e", 0.624, 0.25, 0.2752], ["Br", "2e", 0.7262, 0.25, 0.9302]]}}, "notes_on_the_results": {"notes": ["DFT reaches this structure both by itself and after a learned potential has taken the relaxation's first steps. No distortion of lower symmetry was looked for, except any that an order of spins or orbitals brings, so the crystal may be unstable against one.", "Through its 6 O and 2 Br, Y shares faces with 2 Y, and edges with 4 Y.", "The strongest bonds, judged by their lengths, form layers, and the shortest contact between those is H–Br at 2.59 Å. Between atoms other than H it is O–Br at 3.33 Å.", "The formation energy is relative to hcp Y (ferromagnetic in r²SCAN+rVV10, unlike the real metal; the moments lower that metal by about 40 meV per Y atom), O₂ molecules, H₂ molecules and solid Br₂.", "Another structure of this formula, one built by analogy with a form of TmO₂H₂Cl, in space group Pnma, lies 1 meV per atom above the crystal, which counts as a tie, and has nearly the same volume.", "No moments survive from a start with parallel spins.", "The band gap is direct, at Γ."]}, "run_times": {"relaxation_and_ground_state": ["The learned potential PET-MAD, first guess at the structure, which DFT may not use (12 atoms): 9 s on 4 vCPUs (AMD EPYC).", "r²SCAN+rVV10 single point, 2 runs (12 atoms, spin-polarised): 13 s (60 k-points) and 13 s (54 k-points) on 4 vCPUs (Intel Xeon).", "r²SCAN+rVV10 relaxation, 3 runs (12 atoms): from 8 s (60 k-points, 6 steps) to 13 s (60 k-points, 8 steps) on 16 vCPUs (Intel Xeon), summing to 32 s.", "r²SCAN+rVV10 relaxation, 2 runs (12 atoms, 36 k-points, 6 steps): 13 to 16 s each on 4 vCPUs (Intel Xeon).", "r²SCAN+rVV10 single point with band energies (12 atoms, 60 k-points, bands at 136 k-points): 6 s on 16 vCPUs (Intel Xeon).", "r²SCAN+rVV10 single point with band energies (12 atoms, 60 k-points, bands at 11 k-points): 8 s on 4 vCPUs (Intel Xeon).", "Together these used 15 vCPU-minutes."]}}